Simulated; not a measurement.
{"formula": "C6H16Ag2Cl4N2", "space_group": "P2_1/c", "property": "effective masses", "method": {"name": "r²SCAN+rVV10 without spin–orbit coupling or phonons, as the bare bands' conductivity masses, averaged over each edge's carriers at 300 K", "program": "The DFT code and BoltzTraP2 26.3.1", "known_error": "We have no test on bands as narrow as its holes', whose masses depend strongly on the functional, and whose real carriers often hop as small polarons, while in our tests the electrons' masses of 12 semiconductors were 8% off HSE06's."}, "notes": ["The layers lie in the bc plane.", "A carrier's mass is the harmonic mean over directions.", "The distance to the next band is the least at one k-point, among the states within 0.1 eV of the edge.", "Values are capped at 50 mₑ. A heavier mass is only rough, and the interpolation's noise can make it far too light.", "Coordinates of k are in the reciprocal axes of the conventional cell.", "The remaining notes are on the crystal's structure and ground state.", "r²SCAN+rVV10 puts Cu's and Ag's filled d levels too high, so such a compound's gap is typically 0.6 to 1.1 eV too narrow, and can close."], "values": {"electron_mass_mₑ": 0.9, "electron_masses_by_direction_mₑ": {"along c": 0.74, "along b": 0.87, "normal to the bc plane": 1.2}, "electron_mass_within_layers_mₑ": 0.8, "electron_density_of_states_mass_mₑ": 0.89, "effective_density_of_conduction_states_at_300_K_per_cm3": 2.1e+19, "conduction_bottom_at": "Γ", "distance_to_the_next_conduction_band_eV": 0.65, "hole_mass_mₑ": 4.7, "hole_masses_by_direction_mₑ": {"along b": 2.5, "along c": 4.2, "normal to the bc plane": "over 50"}, "hole_mass_within_layers_mₑ": 3.2, "hole_density_of_states_mass_mₑ": 6.8, "effective_density_of_valence_states_at_300_K_per_cm3": 4.5e+20, "valence_top_at": "near k = (0.28, 0, 0)", "distance_to_the_next_valence_band_eV": 0.0}, "structure": {"cell": {"a": 7.626, "b": 7.679, "c": 12.455, "beta": 119.13}, "sites": [["Ag", "4e", 0.0181, 0.0416, 0.3902], ["C", "4e", 0.2584, 0.0682, 0.1151], ["C", "4e", 0.4175, 0.0068, 0.0847], ["C", "4e", 0.4661, 0.6573, 0.4283], ["N", "4e", 0.3198, 0.5947, 0.4666], ["H", "4e", 0.1504, 0.1535, 0.0427], ["H", "4e", 0.1798, 0.5422, 0.6275], ["H", "4e", 0.21, 0.5184, 0.3977], ["H", "4e", 0.2542, 0.7035, 0.4812], ["H", "4e", 0.3278, 0.1415, 0.2007], ["H", "4e", 0.3822, 0.7241, 0.3405], ["H", "4e", 0.4351, 0.2509, 0.0026], ["H", "4e", 0.4795, 0.0843, 0.8455], ["Cl", "4e", 0.0516, 0.1971, 0.7751], ["Cl", "4e", 0.3112, 0.5619, 0.0946]], "relaxed_in": "r²SCAN+rVV10", "starting_structure": "a measured one from the Crystallography Open Database"}, "ground_state": {"method": "r²SCAN+rVV10", "program": "dft", "energy_above_hull_meV_per_atom": 81, "magnetic_order": "none"}, "notes_on_the_results": {"notes": ["The valence band comes within 0.02 eV of its top at Γ too.", "Holes, whose edge lies at a point near k = (0.28, 0, 0): 2.54 mₑ along b, 4.22 along c and 430 normal to the bc plane, with a harmonic mean of 4.74. Within the layers the mass runs from 2.54 mₑ along b to 4.22 along c, with a harmonic mean of 3.17. Their band comes within 0.02 eV of that edge at Γ, where the gap counts as direct. Their density-of-states mass, with all bands and valleys, is 6.83 mₑ. At the edge's own wavevector, the next band lies 0.14 eV lower. Among the states within 0.1 eV of the edge, that vertical distance falls to zero.", "The remaining notes are on the crystal's structure and ground state.", "Its volume ends 5% smaller than in the measured structure from which it began. The calculation leaves out thermal and zero-point expansion."]}, "run_times": {"this_property": ["r²SCAN+rVV10 single point with band energies, 7 runs (60 atoms, 18 k-points): from 7 s (bands at 5 k-points) to 64 s (bands at 197 k-points) on 16 vCPUs (AMD EPYC), summing to 4.3 min.", "BoltzTraP2, band interpolation and Boltzmann transport (60 atoms, 8 bands, 426 irreducible k-points): 10 s on 4 vCPUs (AMD EPYC).", "Together these used 70 vCPU-minutes."]}}